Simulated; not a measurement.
{"formula": "Cu3TaTeSe3", "space_group": "R3m", "property": "barrier to an ion's migration", "of": {"ion": "Cu", "charge": 1, "mechanism": "interstitial", "path": "the easiest"}, "method": {"name": "r²SCAN in a supercell, on paths from nudged elastic bands in the learned potential PET-MAD", "program": "The DFT code, with UPET 0.3.1 and ASE 3.30 for the paths", "known_error": "For insulators' own interstitials we have compared only four barriers with measurements, and plain r²SCAN was 0.2 to 0.4 eV too low for F in three fluorites, and 0.06 for Ag in AgBr."}, "notes": ["The barrier is the least energy, above the lowest form of one isolated interstitial, at which the hops that were found join into an endless path. The energy to make the interstitial, its binding to other defects, and zero-point motion are left out.", "The supercell has 64 atoms and repeats every 11.5 Å, with the crystal's lattice held. The interstitial is made by adding Cu⁺, against a uniform background charge, so no polaron goes with it.", "The potential's own figures, the hops' lengths, the neighbours at the saddle and the size corrections come from structures that the learned potential PET-MAD relaxed and DFT didn't. The potential was trained on r²SCAN, and has no notion of charge.", "Each energy has its own size correction, for the strain between the defect and its periodic copies, which the potential finds in a cell of 256 atoms.", "The limiting hop is that of DFT's path, and needn't be the one that sets the potential's own barrier.", "The search follows a limited number of forms and hops, and can miss a lower path.", "Fixed settings of the search for hops, unless a run says otherwise: BFGS relaxes the defect's forms to 0.015 eV/Å or for 150 steps, whichever comes first. Each hop is first relaxed halfway along, in up to 5 of the roomiest ways past the atoms in between. Only hops that may bear on a barrier, and a few more, get a band, by one of those ways. Another way gets one only if its middle lies below that band's top, so a lower way can be missed. A band starts with 5 to 9 images between its ends, and has springs of 1 eV/Å² and the improved tangent. FIRE moves it to 0.3 eV/Å or for 25 steps, and then, with its top image climbing and looser limits for the others, to 0.04 eV/Å or for 80 steps. A band that passes a resting place is split there. A top image that hasn't settled is then moved on its own, by BFGS. A hop is given up if its ends relax to other places, if over 0.12 eV/Å is left on its top image, or if an atom jumps over 2.2 Å between images. In a larger cell BFGS relaxes each form and saddle to 0.01 eV/Å or for 110 steps, with a saddle kept from moving along its unstable mode, or along its band if none is found. It counts as lost there if its fastest atom's distance to one of its 4 nearest neighbours changes by over 0.3 Å. Any band still running 120 minutes into the search is stopped, and so is any relaxation at 180 minutes.", "Fixed settings of the denser bands in PET-MAD: up to 12 hops that still have no saddle, and may decide the easiest path or the barrier that was asked for, get such bands from two starts, and keep the lower. Those have 7 to 35 images between their ends, whatever number the run has set, and springs of 5 eV/Å². FIRE moves them whole for up to 250 steps, and only then do their top images climb, by BFGS. They are given up 220 minutes into the search, and in this potential the search's other two limits on time are 180 minutes longer than usual.", "Fixed settings of DFT's correction of a hop: it takes up to 10 quasi-Newton steps, which start from the potential's force constants and move no atom over 0.2 Å. They end once the next is predicted to change the energy by under 0.02 eV, or 0.06 after the last that is allowed, and that change is added. A saddle whose first forces reach 0.15 eV/Å (rms) is also tested by a step off it, if any step is left.", "The values leave out spin–orbit coupling.", "The remaining notes are on the crystal's structure and ground state.", "r²SCAN puts Cu's and Ag's filled d levels too high, so such a compound's gap is typically 0.6 to 1.1 eV too narrow, and can close."], "structure": {"cell": {"a": 8.197, "c": 9.766}, "sites": [["Cu", "9b", 0.1654, 0.8346, 0], ["Ta", "3a", 0, 0, 0.1674], ["Te", "3a", 0, 0, 0.4388], ["Se", "9b", 0.1716, 0.8284, 0.7498]], "relaxed_in": "r²SCAN", "starting_structure": "a guess, made by putting other elements into another crystal's structure, and relaxing or resizing it with learned potentials"}, "values": {"barrier_eV": 0.17, "path_crosses_the_crystal": "in all three directions", "hops_calculated_in_DFT": [{"between": "form A and form B", "length_Å": 2.57, "saddle_above_the_lowest_form_eV": 0.15}, {"between": "form A and form B", "length_Å": 2.03, "saddle_above_the_lowest_form_eV": 0.17}], "energy_above_the_lowest_form_eV": {"form A": 0.0, "form B": 0.14, "form C": 0.21}, "neighbours_of_the_moving_ion": {"at_the_limiting_saddle": "2 Se at 2.41 Å and 1 Te at 2.58 Å", "nearest_other_atom_there": "Cu at 2.58 Å", "nearest_Se_there_had_they_not_moved": "2.38 Å"}, "size_correction_in_the_barrier_eV": 0.0, "by_the_learned_potential_alone": {"barrier_eV": 0.12, "energies_along_the_limiting_hop_without_size_correction_eV": [0.0, 0.03, 0.06, 0.08, 0.08, 0.05, 0.03], "limiting_hop_bows_by_Å": 0.2}}, "ground_state": {"method": "r²SCAN", "program": "dft", "energy_above_hull_meV_per_atom": 0, "magnetic_order": "none"}, "notes_on_the_results": {"notes": ["As the potential relaxes it, without DFT, the interstitial can rest in several forms. Form A is at (0.28, 0.14, 0.62), with 2 Se at 2.54 Å, 2 Te at 2.71 to 3.16 Å and 3 Cu at 2.58 to 2.76 Å. Form B, which is 0.02 eV higher, is at (0.17, 0.35, 0.50), with 3 Se at 2.51 Å, 1 Te at 2.64 Å and 4 Cu at 2.83 Å. Form C, which is 0.14 eV higher, is at (0.00, 0.00, 0.85), with 3 Se at 2.56 Å, 1 Ta at 3.17 Å and 3 Cu at 2.69 Å.", "For the lowest interstitial, the limiting saddle, the other forms and the other saddle, DFT's energy is that of a structure which the potential relaxed and DFT didn't, since DFT's forces on it were already small.", "On the potential's interstitial and saddle, r²SCAN found forces of 0.04 eV/Å (rms), for which the change from relaxing, under 0.02 eV, was only estimated.", "Of 6 candidate hops, the potential has a finished band for 4. With no correction for the cell's size, it has the limiting hop's top at 0.08 eV. The lowest hops that this calculation left to the potential are one from form B to form C, of 2.30 Å, with its top at 0.18 eV; one from form A to form A, of 3.41 Å along a, at 0.48 eV. Those with no finished band include one from form A to form C, of 2.96 Å, whose roughly relaxed middle lies at 0.46 eV.", "In the supercell the potential has 0.12 eV for the saddle that limits its own easiest path, and on the same structures, with no atom moved, a second potential, PET-OMat, has 0.17 eV."]}, "run_times": {"this_property": ["The learned potential PET-MAD, relaxations and nudged elastic bands for an interstitial's hops, then single points of the smaller cell in PET-OMat (65 atoms, at least 4 paths, minima and saddles relaxed again with 257 atoms): 3.2 min on 16 vCPUs (Intel Xeon).", "The learned potential PET-MAD, finite-difference Hessian to precondition DFT's steps, 5 runs (65 atoms): 33 to 49 s each on 4 vCPUs, summing to 3.3 min.", "r²SCAN single point, 5 runs (65 atoms, 1 k-point, charged cell): 58 to 59 s each on 4 vCPUs (Intel Xeon), summing to 4.9 min.", "Together these used 85 vCPU-minutes."]}}